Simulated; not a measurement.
{"formula": "Ca3Ir3Zn", "space_group": "Cmcm", "property": "surface energy and work function", "of": {"face": "(0 0 1)", "termination": "half a plane of Zn, with Ir at 1.15 Å beneath it as cut"}, "method": {"name": "r²SCAN on a slab", "program": "dft", "known_error": "In our r²SCAN tests, work functions were 0.2 eV too low on average and up to 0.7 (37 faces of 16 crystals), and five elements' mean surface energies within 21% of measurement; compounds' are untested."}, "notes": ["The surface stress is rough: in our test on one face of a metal, it went from 0.8 to 1.9 N/m with the mesh and the thickness.", "The cut leaves half of one plane on each side, and a face that ends in a whole plane can have very different values.", "The slab is bare and stoichiometric. A learned potential (PET-OMat) chose its cut and starting positions, from which r²SCAN relaxed it. A reconstruction may have been missed, and no other thickness was tried.", "The values leave out spin–orbit coupling."], "structure": {"cell": {"a": 4.354, "b": 10.401, "c": 13.251}, "sites": [["Ca", "4c", 0, 0.0132, 0.25], ["Ca", "8f", 0, 0.2763, 0.6069], ["Ir", "4c", 0, 0.321, 0.25], ["Ir", "8f", 0, 0.4343, 0.0868], ["Zn", "4a", 0, 0, 0]], "relaxed_in": "r²SCAN", "starting_structure": "a calculated one from the Alexandria database", "slab": {"atoms": 28, "thickness_A": 13.3, "surface_cell": {"a": 4.35, "b": 10.4, "gamma": 90.0}}}, "values": {"surface_energy_J_per_m2": 1.39, "work_function_eV": 3.78, "tensile_surface_stress_averaged_over_directions_N_per_m": 1.1, "outer_atoms_move_out_from_slab_middle_A": {"Zn": -0.17}}, "ground_state": {"method": "r²SCAN", "program": "dft", "energy_above_hull_meV_per_atom": 22, "magnetic_order": "none"}, "notes_on_the_results": {"notes": ["The cut breaks 17.7 Ca–Zn (3.20 to 3.49 Å), 8.8 Ca–Ca (3.62 Å), 8.8 Ca–Ir (3.05 Å), 8.8 Ir–Zn (2.56 Å) and 4.4 Ir–Ir (2.68 Å) bonds per nm², for the two new faces together.", "Another cut of this face gives 1.34 J/m², as the mean of its two sides."]}, "run_times": {"this_property": ["The learned potential PET-OMat, first guess at the structure, which DFT may not use (14 atoms): 11 s on 4 vCPUs (AMD EPYC).", "The learned potential PET-OMat, screening and relaxations of candidate slabs, 3 runs (at most 112 atoms): from 41 s (1 face) to 7.7 min (14 faces) on 16 vCPUs, summing to 9.4 min.", "r²SCAN relaxation in a fixed cell, 4 runs (cell with vacuum): from 35 s (14 atoms, 81 k-points, 5 steps) to 78 s (70 atoms, 12 k-points, 6 steps) on 16 vCPUs (Intel Xeon), summing to 4.2 min.", "r²SCAN single point, 8 runs: from 13 s (14 atoms, 845 k-points) to 92 s (70 atoms, 30 k-points, cell with vacuum) on 16 vCPUs, summing to 6.4 min.", "Together these used 5.3 vCPU-hours.", "These runs were for 4 cuts of its faces together."]}}